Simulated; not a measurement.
{"formula": "K4HgP2", "space_group": "R-3m", "property": "spin–orbit splittings at the band edges", "method": {"name": "r²SCAN with spin–orbit coupling", "program": "dft", "known_error": "In our tests on 11 semiconductors with no atom heavier than tellurium, r²SCAN's split-off energies were typically 5% under the measured ones (in Carrier and Wei, arXiv:cond-mat/0403409), while its gaps are usually too narrow, and its spin splittings have had only one test against measurement (Sakano et al., arXiv:1205.3005)."}, "notes": ["The bands, and so the gap, were made self-consistent with spin–orbit coupling, with no atom moved.", "The crystal has an inversion, which with time reversal keeps every level twofold, so no band's spins are split.", "Coordinates of k are in the reciprocal axes of the conventional cell.", "The remaining notes are on the crystal's structure and ground state.", "The gap in r²SCAN+rVV10 is typically 20 to 30% too narrow, by our tests."], "structure": {"cell": {"a": 5.606, "c": 26.972}, "sites": [["K", "6c", 0, 0, 0.2072], ["K", "6c", 0, 0, 0.3893], ["Hg", "3a", 0, 0, 0], ["P", "6c", 0, 0, 0.0885]], "relaxed_in": "r²SCAN+rVV10", "starting_structure": "a measured one from the Crystallography Open Database"}, "values": {"r²SCAN_gap_without_the_coupling_eV": 1.35, "r²SCAN_gap_with_the_coupling_eV": 1.36, "valence_top_at": "zone-boundary point k = (0, 0.5, 1)", "conduction_bottom_at": "Γ", "valence_spin_splitting_meV": 0, "valence_spin_splitting_coefficient_α_eV_Å": 0, "conduction_spin_splitting_meV": 0, "conduction_spin_splitting_coefficient_α_eV_Å": 0}, "ground_state": {"method": "r²SCAN+rVV10", "program": "dft", "energy_above_hull_meV_per_atom": 0, "magnetic_order": "none"}, "notes_on_the_results": {"notes": ["Without the coupling, neither edge is a threefold level that lies clear of the other bands, so no split-off energy is given."]}, "run_times": {"this_property": ["r²SCAN single point, 2 runs (7 atoms): 5 s (32 k-points) and 7 s (196 k-points) on 4 vCPUs (AMD EPYC).", "r²SCAN single point with band energies, 2 runs (7 atoms, 32 k-points): 6 s (bands at 8 k-points) and 8 s (bands at 36 k-points) on 4 vCPUs (AMD EPYC).", "r²SCAN+SOC single point with band energies (7 atoms, 32 k-points, with a search for the band edges over many further k-points): 7 s on 16 vCPUs (AMD EPYC).", "Together these used 3.6 vCPU-minutes."]}}